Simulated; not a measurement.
{"formula": "C11H9BrN2O2", "space_group": "P-1", "property": "electric field gradients and quadrupole couplings", "method": {"name": "r²SCAN+rVV10", "program": "dft", "known_error": "In our tests on 74 crystals, 83 quadrupole couplings of various elements lay typically 10% from the measured ones, and within 25% four times in five, though small ones can be far off."}, "notes": ["The gradients are for atoms at rest. Vzz is the tensor's principal value of largest size. A coupling is the size of eQVzz/h, for the isotope's tabulated quadrupole moment Q (Stone, IAEA, INDC(NDS)-0833, 2021). A site's number counts its element's sites in the structure's order.", "Our tests had no ²H, and no ¹⁴N in a molecule. Where water or a CH₃, NH₃ or NH₄ group turns, a measured coupling is an average, and can be far smaller.", "The remaining notes are on the crystal's structure and ground state.", "In a crystal of molecules, the gap in r²SCAN+rVV10 was typically 35 to 45% narrower than by G₀W₀ in our tests."], "caution": "Some of these results are doubtful; see the notes after them.", "values": {"sites": {"C1": {"Vzz_1e21_V_per_m2": -3.54, "asymmetry": 0.03}, "C2": {"Vzz_1e21_V_per_m2": 1.08, "asymmetry": 0.13}, "C3": {"Vzz_1e21_V_per_m2": -3.94, "asymmetry": 0.98}, "C4": {"Vzz_1e21_V_per_m2": 1.7, "asymmetry": 0.79}, "C5": {"Vzz_1e21_V_per_m2": 2.96, "asymmetry": 0.13}, "C6": {"Vzz_1e21_V_per_m2": 2.12, "asymmetry": 0.28}, "C7": {"Vzz_1e21_V_per_m2": 2.77, "asymmetry": 0.49}, "C8": {"Vzz_1e21_V_per_m2": 2.57, "asymmetry": 0.47}, "C9": {"Vzz_1e21_V_per_m2": -3.56, "asymmetry": 0.72}, "C10": {"Vzz_1e21_V_per_m2": 2.07, "asymmetry": 0.35}, "C11": {"Vzz_1e21_V_per_m2": -3.04, "asymmetry": 0.05}, "H1": {"Vzz_1e21_V_per_m2": 2.78, "asymmetry": 0.04, "isotope": "2H", "quadrupole_coupling_size_MHz": 0.192, "highest_NQR_line_MHz": 0.146}, "H2": {"Vzz_1e21_V_per_m2": 2.91, "asymmetry": 0.06, "isotope": "2H", "quadrupole_coupling_size_MHz": 0.201, "highest_NQR_line_MHz": 0.154}, "H3": {"Vzz_1e21_V_per_m2": 2.81, "asymmetry": 0.05, "isotope": "2H", "quadrupole_coupling_size_MHz": 0.194, "highest_NQR_line_MHz": 0.148}, "H4": {"Vzz_1e21_V_per_m2": 2.93, "asymmetry": 0.08, "isotope": "2H", "quadrupole_coupling_size_MHz": 0.203, "highest_NQR_line_MHz": 0.156}, "H5": {"Vzz_1e21_V_per_m2": 2.72, "asymmetry": 0.02, "isotope": "2H", "quadrupole_coupling_size_MHz": 0.188, "highest_NQR_line_MHz": 0.142}, "H6": {"Vzz_1e21_V_per_m2": 3.06, "asymmetry": 0.23, "isotope": "2H", "quadrupole_coupling_size_MHz": 0.211, "highest_NQR_line_MHz": 0.17}, "H7": {"Vzz_1e21_V_per_m2": 1.88, "asymmetry": 0.21, "isotope": "2H", "quadrupole_coupling_size_MHz": 0.13, "highest_NQR_line_MHz": 0.104}, "H8": {"Vzz_1e21_V_per_m2": 2.81, "asymmetry": 0.09, "isotope": "2H", "quadrupole_coupling_size_MHz": 0.194, "highest_NQR_line_MHz": 0.15}, "H9": {"Vzz_1e21_V_per_m2": 2.92, "asymmetry": 0.05, "isotope": "2H", "quadrupole_coupling_size_MHz": 0.201, "highest_NQR_line_MHz": 0.153}, "O1": {"Vzz_1e21_V_per_m2": 11.7, "asymmetry": 0.09, "isotope": "17O", "quadrupole_coupling_size_MHz": 7.25, "highest_NQR_line_MHz": 2.17}, "O2": {"Vzz_1e21_V_per_m2": -12.2, "asymmetry": 0.74, "isotope": "17O", "quadrupole_coupling_size_MHz": 7.55, "highest_NQR_line_MHz": 2.08}, "N1": {"Vzz_1e21_V_per_m2": -7.01, "asymmetry": 0.57, "isotope": "14N", "quadrupole_coupling_size_MHz": 3.47, "highest_NQR_line_MHz": 3.09}, "N2": {"Vzz_1e21_V_per_m2": -6.9, "asymmetry": 0.39, "isotope": "14N", "quadrupole_coupling_size_MHz": 3.41, "highest_NQR_line_MHz": 2.89}, "Br": {"Vzz_1e21_V_per_m2": 72.3, "asymmetry": 0.08, "Vzz_axis": "towards a neighbouring C", "isotope": "79Br", "quadrupole_coupling_size_MHz": 540, "highest_NQR_line_MHz": 270}}}, "structure": {"cell": {"a": 5.205, "b": 10.125, "c": 11.05, "alpha": 70.28, "beta": 75.69, "gamma": 75.5}, "sites": [["C", "2i", 0.0008, 0.2071, 0.408], ["C", "2i", 0.0789, 0.5003, 0.7615], ["C", "2i", 0.0962, 0.4452, 0.3384], ["C", "2i", 0.1348, 0.3056, 0.4192], ["C", "2i", 0.2155, 0.9388, 0.1663], ["C", "2i", 0.2411, 0.0775, 0.0913], ["C", "2i", 0.3045, 0.2651, 0.5186], ["C", "2i", 0.354, 0.8652, 0.269], ["C", "2i", 0.4141, 0.1404, 0.1222], ["C", "2i", 0.4444, 0.9285, 0.7766], ["C", "2i", 0.4751, 0.0678, 0.7013], ["H", "2i", 0.0321, 0.5572, 0.1461], ["H", "2i", 0.0831, 0.8856, 0.1447], ["H", "2i", 0.1518, 0.5847, 0.7758], ["H", "2i", 0.1329, 0.134, 0.0112], ["H", "2i", 0.251, 0.4237, 0.731], ["H", "2i", 0.2263, 0.0627, 0.5863], ["H", "2i", 0.3231, 0.4868, 0.4226], ["H", "2i", 0.3117, 0.8764, 0.7546], ["H", "2i", 0.3275, 0.7582, 0.3251], ["O", "2i", 0.214, 0.5399, 0.3486], ["O", "2i", 0.4187, 0.3562, 0.527], ["N", "2i", 0.1079, 0.8766, 0.5983], ["N", "2i", 0.3272, 0.13, 0.5992], ["Br", "2i", 0.4665, 0.3286, 0.0208]], "relaxed_in": "r²SCAN+rVV10", "starting_structure": "a measured one from the Crystallography Open Database"}, "ground_state": {"method": "r²SCAN+rVV10", "program": "dft", "energy_above_hull_meV_per_atom": 278, "magnetic_order": "none"}, "notes_on_the_results": {"notes": ["By Löwdin's projections, Br's p orbital along the axis of Vzz holds 1.22 electrons, and the two across it 1.95 each on average. These counts move charge from anions to cations, so they compare only between sites with like neighbours, and to about 0.03 electron. In our tests such counts followed large changes of a gradient, but not always those of about 10%.", "Where the asymmetry is near 1, Vzz's sign and axis say little.", "The remaining notes are on the crystal's structure and ground state.", "Its volume ends 7% smaller than in the measured structure from which it began. The calculation leaves out thermal and zero-point expansion."]}, "run_times": {"this_property": ["r²SCAN+rVV10 single point with electric field gradients (50 atoms, 84 k-points): 24 s on 16 vCPUs (AMD EPYC).", "r²SCAN+rVV10 single point (50 atoms, 84 k-points): 24 s on 16 vCPUs (AMD EPYC).", "Together these used 13 vCPU-minutes."]}}